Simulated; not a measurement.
{"series": "P on Al's site in different crystals, at a charge of 0, as a scatterer of heat", "what_changes": "the host, in order of its own conductivity", "about": "These values are gathered from the members' own records, and the series may have further members that aren't given here. A pair of members is compared in the methods that have both. The methods disagree on it if two put it in opposite orders, each by more than any stated margin, and it's otherwise too close to tell if one is within that margin. Signs are counted likewise. A percentage is null where the mean size is within the margin. Agreement between methods doesn't show that they're right.", "quantities": [{"quantity": "the thermal resistivity that 1e20 defects per cm³ add at 300 K, in m K/kW", "methods_and_checks": ["Each value is from VASP's force constants in that method, our T-matrix for one defect, and phono3py's Boltzmann equation, with our own sum over the three lowest branches. HSE06 and PBEsol take part of their force constants from r²SCAN, so the three aren't independent. Scattering by free carriers is left out, and for dopants that give them the measured added resistivity is typically four times r²SCAN's. For other impurities r²SCAN's is typically off by a factor of 1.6, either way. Both missed our pass mark of 1.5. Defects nearly always lower the conductivity, so the tally of signs says little here."], "members": [{"member": "Al2O3", "r²SCAN": 6.31, "HSE06": 6.31, "PBEsol": 7.2}, {"member": "AlSb", "r²SCAN": 35.8}, {"member": "AlAs", "note": "It's rough in HSE06 and PBEsol, for a reason that its own record gives.", "r²SCAN": 28.6, "HSE06": 31.2, "PBEsol": 28.9}, {"member": "AlN", "r²SCAN": 4.54, "HSE06": 4.6, "PBEsol": 5.2}], "agreement": {"all methods": {"on_each_member's_sign": {"agree": 3, "disagree": 0}, "on_each_pair's_order": {"agree": 3, "disagree": 0}}, "HSE06 against r²SCAN": {"on_each_member's_sign": {"agree": 3, "disagree": 0}, "on_each_pair's_order": {"agree": 3, "disagree": 0}, "mean_difference": 0.887, "mean_absolute_difference_as_percent_of_the_mean_size": 6.7, "mean_absolute_difference_in_changes_between_members_as_percent_of_their_mean_size": 10.8}, "PBEsol against r²SCAN": {"on_each_member's_sign": {"agree": 3, "disagree": 0}, "on_each_pair's_order": {"agree": 3, "disagree": 0}, "mean_difference": 0.617, "mean_absolute_difference_as_percent_of_the_mean_size": 4.7, "mean_absolute_difference_in_changes_between_members_as_percent_of_their_mean_size": 2.5}}}, {"quantity": "the fall in the conductivity, as a mean over directions, at 300 K with 1e20 defects per cm³, in per cent", "methods_and_checks": ["Each value is from VASP's force constants in that method, our T-matrix for one defect, and phono3py's Boltzmann equation, with our own sum over the three lowest branches. HSE06 and PBEsol take part of their force constants from r²SCAN, so the three aren't independent. Scattering by free carriers is left out, and for dopants that give them the measured added resistivity is typically four times r²SCAN's. For other impurities r²SCAN's is typically off by a factor of 1.6, either way. Both missed our pass mark of 1.5. Defects nearly always lower the conductivity, so the tally of signs says little here."], "members": [{"member": "Al2O3", "r²SCAN": 19.7, "HSE06": 18.8, "PBEsol": 20.5}, {"member": "AlSb", "r²SCAN": 69.1}, {"member": "AlAs", "note": "It's rough in HSE06 and PBEsol, for a reason that its own record gives.", "r²SCAN": 74.1, "HSE06": 75.6, "PBEsol": 67.1}, {"member": "AlN", "r²SCAN": 60.6, "HSE06": 60.6, "PBEsol": 61.6}], "agreement": {"margin": 1.0, "all methods": {"on_each_member's_sign": {"agree": 3, "disagree": 0}, "on_each_pair's_order": {"agree": 3, "disagree": 0}}, "HSE06 against r²SCAN": {"on_each_member's_sign": {"agree": 3, "disagree": 0}, "on_each_pair's_order": {"agree": 3, "disagree": 0}, "mean_difference": 0.2, "mean_absolute_difference_as_percent_of_the_mean_size": 1.6, "mean_absolute_difference_in_changes_between_members_as_percent_of_their_mean_size": 4.4}, "PBEsol against r²SCAN": {"on_each_member's_sign": {"agree": 3, "disagree": 0}, "on_each_pair's_order": {"agree": 3, "disagree": 0}, "mean_difference": -1.73, "mean_absolute_difference_as_percent_of_the_mean_size": 5.7, "mean_absolute_difference_in_changes_between_members_as_percent_of_their_mean_size": 14.7}}}, {"quantity": "the guest's mean stiffness against being moved alone, as a change in per cent from that of the atom that it replaces", "methods_and_checks": ["Each value is from VASP's force constants in that method, our T-matrix for one defect, and phono3py's Boltzmann equation, with our own sum over the three lowest branches. HSE06 and PBEsol take part of their force constants from r²SCAN, so the three aren't independent. Scattering by free carriers is left out, and for dopants that give them the measured added resistivity is typically four times r²SCAN's. For other impurities r²SCAN's is typically off by a factor of 1.6, either way. Both missed our pass mark of 1.5."], "members": [{"member": "Al2O3", "r²SCAN": 9.0, "HSE06": 23.0, "PBEsol": -8.0}, {"member": "AlSb", "r²SCAN": -22.0}, {"member": "AlAs", "note": "It's rough in HSE06 and PBEsol, for a reason that its own record gives.", "r²SCAN": -28.0, "HSE06": -23.0, "PBEsol": -22.0}, {"member": "AlN", "r²SCAN": -7.0, "HSE06": 1.0, "PBEsol": -7.0}], "agreement": {"margin": 2.0, "all methods": {"on_each_member's_sign": {"agree": 1, "disagree": 1, "too_close_to_tell": 1}, "on_each_pair's_order": {"agree": 2, "disagree": 0, "too_close_to_tell": 1}}, "HSE06 against r²SCAN": {"on_each_member's_sign": {"agree": 2, "disagree": 0, "too_close_to_tell": 1}, "on_each_pair's_order": {"agree": 3, "disagree": 0}, "mean_difference": 9.0, "mean_absolute_difference_as_percent_of_the_mean_size": 61.4, "mean_absolute_difference_in_changes_between_members_as_percent_of_their_mean_size": 24.3}, "PBEsol against r²SCAN": {"on_each_member's_sign": {"agree": 2, "disagree": 1}, "on_each_pair's_order": {"agree": 2, "disagree": 0, "too_close_to_tell": 1}, "mean_difference": -3.67, "mean_absolute_difference_as_percent_of_the_mean_size": 52.3, "mean_absolute_difference_in_changes_between_members_as_percent_of_their_mean_size": 62.2}}}]}